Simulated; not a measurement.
{"formula": "La2MgIr4Si3", "space_group": "P-4m2", "property": "electric field gradients and quadrupole couplings", "method": {"name": "r²SCAN", "program": "dft", "known_error": "These runs use's own PAW data, which differ from the ground state's."}, "notes": ["The gradients are for atoms at rest. Vzz is the tensor's principal value of largest size. A coupling is the size of eQVzz/h, for the isotope's tabulated quadrupole moment Q (Stone, IAEA, INDC(NDS)-0833, 2021). A site's number counts its element's sites in the structure's order.", "Spin–orbit coupling is left out, which can move the gradients at and beside Ir. In our tests it moved some heavy elements' by next to nothing, and Bi's in Bi₂Se₃ by over half."], "caution": "Some of these results are doubtful; see the notes after them.", "values": {"sites": {"La": {"Vzz_1e21_V_per_m2": -7.24, "asymmetry": 0.89, "isotope": "139La", "quadrupole_coupling_size_MHz": 36.1, "highest_NQR_line_MHz": 7.07}, "Mg": {"Vzz_1e21_V_per_m2": 0.43, "asymmetry": 0.0, "isotope": "25Mg", "quadrupole_coupling_size_MHz": 2.09, "highest_NQR_line_MHz": 0.626}, "Ir1": {"Vzz_1e21_V_per_m2": 9.67, "asymmetry": 0.0, "Vzz_axis": "along c", "isotope": "191Ir", "quadrupole_coupling_size_MHz": 191, "highest_NQR_line_MHz": 95.4}, "Ir2": {"Vzz_1e21_V_per_m2": 7.62, "asymmetry": 0.0, "Vzz_axis": "along c", "isotope": "191Ir", "quadrupole_coupling_size_MHz": 150, "highest_NQR_line_MHz": 75.2}, "Ir3": {"Vzz_1e21_V_per_m2": 32.5, "asymmetry": 0.15, "Vzz_axis": "at right angles to c", "isotope": "191Ir", "quadrupole_coupling_size_MHz": 642, "highest_NQR_line_MHz": 322}, "Si1": {"Vzz_1e21_V_per_m2": -0.7, "asymmetry": 0.0}, "Si2": {"Vzz_1e21_V_per_m2": -1.81, "asymmetry": 0.16}}}, "structure": {"cell": {"a": 4.171, "c": 10.378}, "sites": [["La", "2g", 0, 0.5, 0.2499], ["Mg", "1a", 0, 0, 0], ["Ir", "1c", 0.5, 0.5, 0.5], ["Ir", "1d", 0, 0, 0.5], ["Ir", "2g", 0, 0.5, 0.8556], ["Si", "1b", 0.5, 0.5, 0], ["Si", "2g", 0, 0.5, 0.6214]], "relaxed_in": "r²SCAN", "starting_structure": "a calculated one from the Alexandria database"}, "ground_state": {"method": "r²SCAN", "program": "dft", "energy_above_hull_meV_per_atom": 35, "magnetic_order": "none"}, "notes_on_the_results": {"notes": ["By Löwdin's projections in the DFT code, Ir1's d orbitals hold 8.08 electrons, and dxy + dx²−y² − (dxz + dyz)/2 − dz² is −0.22, with z along the axis of Vzz; Ir2's d orbitals hold 8.07 electrons, and dxy + dx²−y² − (dxz + dyz)/2 − dz² is −0.20, with z along the axis of Vzz; Ir3's d orbitals hold 8.29 electrons, and dxy + dx²−y² − (dxz + dyz)/2 − dz² is −0.18, with z along the axis of Vzz. These counts move charge from anions to cations, so they compare only between sites with like neighbours, and to about 0.03 electron. A positive imbalance makes Vzz more positive, but uneven p orbitals, which aren't counted, often outweigh it.", "The gradient at Ir1, Ir2 and Ir3 is less sure than the known error says.", "At La, Mg, Si1 and Si2, a coarser mesh of k-points may change the gradient by up to a quarter, or by 0.04 × 10²¹ V/m² where it is small.", "Where the asymmetry is near 1, Vzz's sign and axis say little."]}, "run_times": {"this_property": ["r²SCAN single point with electric field gradients (10 atoms, 2,250 k-points): 2.9 min on 4 vCPUs (Intel Xeon).", "r²SCAN single point with electric field gradients on a coarser k-mesh as a check (10 atoms, 1,014 k-points): 30 s on 4 vCPUs (Intel Xeon).", "r²SCAN single point (10 atoms, 486 k-points): 34 s on 4 vCPUs (AMD EPYC).", "Together these used 16 vCPU-minutes."]}}